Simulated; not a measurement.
{"formula": "La2B3Br", "space_group": "P-6m2", "property": "orbital make-up of the electronic states", "method": {"name": "r²SCAN, with Löwdin's projections of the states", "program": "our DFT code", "known_error": "In our tests on 61 crystals, our DFT code and VASP agreed within 0.05 eV on a centre and 1 point on a share nine times in ten, but another choice of orbitals often changes a share by 10 to 60% of itself, and typically moves a centre by 0.1 eV, or by 0.3 for an early metal's d and 0.7 for a metal's p."}, "notes": ["Our DFT code projects the states on free atoms' orbitals, made orthogonal by Löwdin's method, and our own script averages over energy, so counts and shares are approximate.", "A shell's centre is the mean energy of the middle 80% of its filled states, over all its element's atoms, and its marks are the means around their 10% and 90% points. Its count includes its share of the bonds, so a formally empty shell has one too.", "Energies are from the Fermi level, and states are counted down to −12 eV, or −17 for La 5d, B 2p and Br 4p. A shell may have gaps between its marks, so its centre is a mean and needn't be a level. Weight in a distant band can pull a mark far out, and the centre too.", "Densities of states are of both spins, and are converged to about 5%, except beside narrow peaks and in dips. Those at the Fermi level are averaged over about 0.1 eV, so beside a steep edge they take in its tail.", "The rest of the states lies in shells that aren't named, such as most elements' outer s, or in no orbital, as between the atoms. Most metals' empty p shells aren't projected on, so their neighbours' counts and shares take in part of that weight.", "The d shell of La is wide enough to take in part of the neighbours' states, so its weight in the filled states and at the Fermi level can be too high.", "The f shell of La is empty in the free atom, so its count is mixed in from other states, and its weight in the filled states and at the Fermi level depends much on the projection.", "These states are calculated without spin–orbit coupling, which would split Br 4p."], "values": {"filled_shells": {"La 5d": {"electrons_per_atom": 2.0, "centre_eV": -3.09, "lower_mark_eV": -7.9, "upper_mark_eV": -0.4}, "La 4f": {"electrons_per_atom": 0.2, "centre_eV": -2.7, "lower_mark_eV": -6.8, "upper_mark_eV": -0.2}, "B 2p": {"electrons_per_atom": 2.3, "centre_eV": -4.15, "lower_mark_eV": null, "upper_mark_eV": -1.9}, "Br 4p": {"electrons_per_atom": 5.3, "centre_eV": -6.3, "lower_mark_eV": -7.0, "upper_mark_eV": -5.4}}, "states_at_the_fermi_level_per_eV_per_atom": 0.45, "mean_states_per_eV_per_atom_in_ranges_from_the_fermi_level": {"−1.5 to 0 eV": 0.18, "−0.3 to 0 eV": 0.28, "0 to 0.3 eV": 0.59, "0 to 1.5 eV": 0.76}, "shares_at_the_fermi_level_percent": {"La 5d": 66, "B 2p": 11, "La 4f": 11, "Br 4p": 1, "the rest": 12}, "states_at_the_fermi_level_per_eV_per_atom_of_its_element": {"La 5d": 0.89, "La 4f": 0.15, "B 2p": 0.099, "Br 4p": 0.022}}, "structure": {"cell": {"a": 7.856, "c": 8.548}, "sites": [["La", "2g", 0, 0, 0.231], ["La", "6n", 0.5005, 0.4995, 0.2177], ["B", "3j", 0.1397, 0.8603, 0], ["B", "3j", 0.263, 0.737, 0], ["B", "3j", 0.7371, 0.2629, 0], ["B", "3j", 0.8606, 0.1394, 0], ["Br", "1d", "1/3", "2/3", 0.5], ["Br", "3k", 0.8306, 0.1694, 0.5]], "relaxed_in": "r²SCAN", "starting_structure": "a calculated one from the Materials Project"}, "ground_state": {"method": "r²SCAN", "program": "our DFT code", "energy_above_hull_meV_per_atom": 2, "magnetic_order": "none"}, "notes_on_the_results": {"notes": ["Part of B 2p lies far down, among the s bands, which pull its lower mark down to −8.8 eV, so that isn't given as a value.", "Within 1.5 eV of the Fermi level the density of states, per eV and atom and averaged over about 0.1 eV, is highest (1.36) at the upper end of that range. Within 1.5 eV of the Fermi level it is lowest (0.052) at −1.30 eV."]}, "run_times": {"this_property": ["Our DFT code, r²SCAN single point with density of states (24 atoms, 100 k-points, 800-point k-mesh for the density of states): 71 s on 16 vCPUs (AMD EPYC)."]}}